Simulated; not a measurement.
{"formula": "LaFeO2(O2)", "space_group": "P-1", "property": "effective masses", "method": {"name": "r²SCAN+U without spin–orbit coupling or phonons, as the bare bands' conductivity masses, averaged over each edge's carriers at 300 K", "program": "The DFT code and BoltzTraP2 26.3.1"}, "notes": ["A carrier's mass is the harmonic mean over directions.", "The distance to the next band is the least at one k-point, among the states within 0.1 eV of the edge.", "The moments are held in their order, which a real crystal may have lost at 300 K. Another order, even of nearly the same energy, can halve or double a heavy mass.", "These masses can depend strongly on the U, and with the same U two codes differed by a quarter in one of our tests. Real carriers in such a crystal may hop as small polarons, which are left out.", "The remaining notes are on the crystal's structure and ground state.", "In our tests on oxides, the gap in r²SCAN with a U missed measured ones by 0.5 eV on average, and was about as often too wide as too narrow.", "r²SCAN+U can choose the wrong magnetic order, or give one to a crystal that really has none."], "caution": "Some of these results are doubtful; see the notes after them.", "values": {"electron_mass_mₑ": 4.3, "electron_masses_by_direction_mₑ": {"at 20° from the normal to the bc plane": 2.1, "at 18° from b": 6.3, "at 4° from the normal to the ab plane": 15}, "electron_density_of_states_mass_mₑ": 6.0, "effective_density_of_conduction_states_at_300_K_per_cm3": 3.7e+20, "distance_to_the_next_conduction_band_of_its_spin_eV": 0.52, "hole_mass_mₑ": 2.8, "hole_masses_by_direction_mₑ": {"at 17° from [1−11]": 1.5, "at 18° from [1−10]": 3.3, "at 13° from [110]": 9.5}, "hole_density_of_states_mass_mₑ": 3.3, "effective_density_of_valence_states_at_300_K_per_cm3": 1.5e+20, "distance_to_the_next_valence_band_of_its_spin_eV": 0.15}, "structure": {"cell": {"a": 3.875, "b": 4.012, "c": 5.809, "alpha": 73.46, "beta": 76.09, "gamma": 65.32}, "sites": [["La", "1a", 0, 0, 0], ["Fe", "1h", 0.5, 0.5, 0.5], ["O", "2i", 0.0115, 0.1627, 0.5276], ["O", "2i", 0.3793, 0.3915, 0.8301]], "relaxed_in": "r²SCAN+U (U = 2.5 eV on Fe)", "starting_structure": "a calculated one from the Alexandria database"}, "ground_state": {"method": "r²SCAN+U", "program": "dft", "energy_above_hull_meV_per_atom": 234, "magnetic_order": "antiferromagnetic"}, "notes_on_the_results": {"notes": ["The gap of these bands, 2.00 eV, is well under HSE06's, 3.44, but HSE06 can overstate the gaps of such compounds, so either may be the nearer.", "The magnetic cell is twice as large as the crystal's primitive cell. That folds the bands, so the next band can be the same one, brought from another wavevector.", "The remaining notes are on the crystal's structure and ground state.", "Started from a learned potential's guess instead, DFT relaxes the crystal into another form, with space group C2/m and 12.84 Å³ per atom, which is 32 meV per atom lower, and which the energy above the hull doesn't count."], "on_the_method": {"known_error": "We have no test on magnets or on bands as narrow as its electrons', whose masses depend strongly on the functional and the U, and whose real carriers often hop as small polarons."}}, "run_times": {"this_property": ["r²SCAN+U single point with band energies, 6 runs (12 atoms, 270 k-points, spin-polarised): from 22 s (bands at 1 k-point) to 42 s (bands at 320 k-points) on 16 vCPUs (AMD EPYC), summing to 3.2 min.", "BoltzTraP2, band interpolation and Boltzmann transport (12 atoms, 6 bands, 687 irreducible k-points): 20 s on 4 vCPUs (AMD EPYC).", "Together these used 52 vCPU-minutes."]}}